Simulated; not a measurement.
{"formula": "La2Rh3AgAs4", "space_group": "P-4m2", "property": "Bader charges", "method": {"name": "r²SCAN, with Bader's analysis of the density", "program": "our DFT code", "known_error": "In our tests on over 100 crystals, our DFT code's and VASP's mean charges of an element differed by 0.01 e in the median, and by about 0.3 e at most, in perchlorates, where our DFT code's match a calculation with all the electrons."}, "notes": ["Sites are numbered by element in the order of the structure's list, and are given only where an element's atoms differ by 0.05 e or more.", "A Bader charge is not an oxidation state: in a salt it's usually smaller, and in an alloy it also counts how the atoms share the space.", "Our own script averages the atoms' charges, and gives any maximum of the density on a bond between two like atoms of a non-metal or metalloid to those atoms.", "Electrons between the atoms, as in an electride, count as an atom's unless the density has a maximum there."], "structure": {"cell": {"a": 4.395, "c": 9.979}, "sites": [["La", "2g", 0, 0.5, 0.257], ["Rh", "1a", 0, 0, 0], ["Rh", "2g", 0, 0.5, 0.611], ["Ag", "1b", 0.5, 0.5, 0], ["As", "1c", 0.5, 0.5, 0.5], ["As", "1d", 0, 0, 0.5], ["As", "2g", 0, 0.5, 0.8571]], "relaxed_in": "r²SCAN", "starting_structure": "a calculated one from the Alexandria database"}, "values": {"mean_charges_e": {"La": 1.61, "Rh": -0.51, "Ag": -0.06, "As": -0.41}, "charges_of_unlike_sites_e": {"Rh1": -0.46, "Rh2": -0.53, "As1": -0.26, "As2": -0.25, "As3": -0.56}, "mean_basin_volumes_Å3": {"La": 21.3, "Rh": 18.8, "Ag": 17.9, "As": 19.0}}, "ground_state": {"method": "r²SCAN", "program": "our DFT code", "energy_above_hull_meV_per_atom": 57, "magnetic_order": "none"}, "run_times": {"this_property": ["Our DFT code, r²SCAN single point with Bader charges (10 atoms, 486 k-points): 54 s on 4 vCPUs (AMD EPYC)."]}}